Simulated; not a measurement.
{"material": "amorphous P₀.₆Si₀.₄O₁.₆₇N₀.₄₂ on Si", "family": "amorphous insulators on silicon, germanium and other cubic channels", "design": {"channel": "Si", "host": "P", "guest": "Si", "share": 0.4, "nitrogen": 0.2}, "what": "one cell of amorphous P₀.₆Si₀.₄O₁.₆₇N₀.₄₂", "formula": "N16O61P22Si15", "method": "Quenched from the melt with the learned potential PET-MAD, which also gave the vibrations, and relaxed with its cell in r²SCAN (our DFT code). The gap with vibrations is from one snapshot, so its difference from the gap at rest is noisy. A gap is at Γ. It passes over one filled level for every 20 anions, and up to as many empty ones that are spread over fewer than ten atoms. The optical permittivity is from r²SCAN in VASP.", "check_against_measurements": {"summary": "This method failed its check, against internal photoemission from one group on 12 channels and photoemission from seven groups on silicon. Between channels, a change in the insulator's conduction edge over the channel's valence edge was 0.68 eV off (root mean square), where 0.5 was allowed and predicting no change gives 0.70. A change of insulator was 0.69 eV off for electrons, against 0.64, and 0.87 for holes, against 0.92. Without silica, both were about twice as far off as predicting no change. Against internal photoemission, the conduction edges of insulators other than silica lay 0.5 eV too low on silicon, on average, and 0.5 eV too high on germanium. Barriers for holes were 0.7 eV too high on average, and Al₂O₃'s and HfO₂'s on silicon 0.9 to 2.3 eV too high. Nine of the alloy channels weren't compared, SiGe among them. The channel's gap, which the barrier for electrons subtracts, is unchecked, as are the density, the permittivity and the bonds.", "properties": {}}, "caveats": ["By our own rule, a cell is partly crystallised if its cations' strongest Bragg peak is over half a perfect crystal's. Glassy ones have 0.15 to 0.4 of it, and some lie between.", "The hybrid's gaps of these glasses can miss those of real films by about 2 eV either way. Silica's is 9.9 eV against a measured 8.9 (Afanas'ev and Stesmans, 2000)."], "quench_ps": 13.8, "partly_crystallised": false, "density_g_cm3": 1.943, "optical_permittivity_zz": 2.174, "gap_ev": {"r2scan": 5.042, "hse06": 6.012, "dielectric_dependent_pbe0": 8.771, "dielectric_dependent_pbe0_with_vibrations": 8.432}, "cations": {"P": {"anions_around": 3.773, "median_bond_angstrom": 1.572}, "Si": {"anions_around": 4.067, "median_bond_angstrom": 1.64}}, "largest_force_left_ev_angstrom": 0.248, "structure_from_learned_potential": {"lattice_angstrom": [[12.291, 0.0, 0.0], [0.0, 12.291, 0.0], [0.0, 0.0, 12.291]], "sites_fractional": [["O", 0.0702, 0.7839, 0.7217], ["P", 0.2774, 0.0358, 0.8046], ["N", 0.2591, 0.0993, 0.9253], ["O", 0.744, 0.2751, 0.9848], ["P", 0.663, 0.168, 0.2023], ["O", 0.2533, 0.9617, 0.3893], ["O", 0.3571, 0.1976, 0.0863], ["O", 0.433, 0.0201, 0.0059], ["Si", 0.0053, 0.6724, 0.0151], ["O", 0.01, 0.6566, 0.3218], ["O", 0.3535, 0.4873, 0.7293], ["P", 0.4344, 0.2078, 0.5708], ["O", 0.4293, 0.6524, 0.6296], ["Si", 0.3414, 0.6769, 0.5254], ["O", 0.4689, 0.9335, 0.323], ["O", 0.5603, 0.5352, 0.7466], ["P", 0.3302, 0.0921, 0.0406], ["Si", 0.1953, 0.2143, 0.8627], ["N", 0.9189, 0.966, 0.0314], ["Si", 0.9, 0.8158, 0.5584], ["N", 0.154, 0.2823, 0.9893], ["N", 0.0297, 0.2495, 0.2872], ["O", 0.2256, 0.6825, 0.5948], ["O", 0.6361, 0.0452, 0.2253], ["O", 0.2483, 0.3763, 0.1589], ["Si", 0.1267, 0.7641, 0.6059], ["O", 0.2461, 0.8199, 0.0333], ["N", 0.5188, 0.2629, 0.4971], ["Si", 0.9673, 0.8849, 0.1288], ["N", 0.7287, 0.0587, 0.9729], ["O", 0.5705, 0.9206, 0.8796], ["Si", 0.8166, 0.8978, 0.341], ["O", 0.931, 0.5647, 0.0295], ["N", 0.0106, 0.7294, 0.5365], ["O", 0.3582, 0.1208, 0.5444], ["O", 0.97, 0.3908, 0.9328], ["O", 0.498, 0.1723, 0.6859], ["P", 0.8334, 0.0733, 0.765], ["Si", 0.9416, 0.0401, 0.4864], ["O", 0.4545, 0.3249, 0.8098], ["O", 0.07, 0.4351, 0.1023], ["P", 0.7246, 0.8579, 0.7065], ["Si", 0.496, 0.0275, 0.8893], ["O", 0.9609, 0.7569, 0.1003], ["P", 0.3544, 0.3603, 0.7414], ["P", 0.1469, 0.931, 0.4412], ["O", 0.236, 0.1399, 0.7453], ["N", 0.3645, 0.7778, 0.4471], ["O", 0.6828, 0.7805, 0.7989], ["O", 0.6016, 0.0648, 0.4316], ["N", 0.7837, 0.116, 0.6582], ["P", 0.6364, 0.8161, 0.9187], ["O", 0.3612, 0.3128, 0.6269], ["O", 0.2956, 0.8375, 0.2367], ["Si", 0.224, 0.8921, 0.1424], ["P", 0.8218, 0.2194, 0.5813], ["O", 0.2234, 0.933, 0.778], ["O", 0.3347, 0.3922, 0.3408], ["N", 0.7402, 0.8452, 0.9902], ["P", 0.4515, 0.5804, 0.7301], ["P", 0.5928, 0.6565, 0.0705], ["O", 0.8124, 0.7815, 0.65], ["P", 0.5539, 0.2396, 0.7774], ["P", 0.1922, 0.4024, 0.0396], ["N", 0.5627, 0.7249, 0.962], ["O", 0.1354, 0.6498, 0.0395], ["O", 0.2907, 0.552, 0.262], ["O", 0.1626, 0.8859, 0.5566], ["O", 0.9339, 0.943, 0.5783], ["O", 0.0858, 0.84, 0.3741], ["O", 0.9326, 0.2076, 0.0265], ["O", 0.4477, 0.4438, 0.1612], ["Si", 0.659, 0.172, 0.9814], ["P", 0.8307, 0.2674, 0.083], ["N", 0.5599, 0.1545, 0.8809], ["O", 0.654, 0.2987, 0.7579], ["O", 0.2533, 0.331, 0.8061], ["O", 0.2693, 0.0148, 0.1206], ["O", 0.9284, 0.1632, 0.5261], ["P", 0.9542, 0.4437, 0.0496], ["O", 0.6219, 0.2317, 0.3028], ["P", 0.3444, 0.4386, 0.217], ["P", 0.7974, 0.959, 0.0011], ["O", 0.4044, 0.02, 0.7944], ["P", 0.9955, 0.7412, 0.402], ["N", 0.8733, 0.7982, 0.4216], ["P", 0.0846, 0.807, 0.8489], ["O", 0.3364, 0.6358, 0.9856], ["O", 0.0944, 0.9084, 0.1611], ["N", 0.8646, 0.3862, 0.1176], ["O", 0.1575, 0.4894, 0.418], ["Si", 0.5915, 0.9777, 0.3347], ["O", 0.8512, 0.0141, 0.3961], ["O", 0.9977, 0.7126, 0.8897], ["Si", 0.6163, 0.197, 0.4353], ["O", 0.8828, 0.8937, 0.2302], ["O", 0.5922, 0.1899, 0.0984], ["O", 0.8496, 0.3229, 0.6302], ["N", 0.7857, 0.1907, 0.1759], ["O", 0.3469, 0.556, 0.4651], ["O", 0.7385, 0.222, 0.4844], ["N", 0.1024, 0.2565, 0.3374], ["P", 0.2389, 0.7023, 0.9826], ["O", 0.6551, 0.5568, 0.054], ["O", 0.07, 0.0301, 0.4425], ["P", 0.2694, 0.4997, 0.3823], ["O", 0.5573, 0.7048, 0.1735], ["O", 0.6458, 0.9057, 0.6328], ["O", 0.1976, 0.7301, 0.8642], ["Si", 0.0215, 0.2666, 0.947], ["O", 0.6862, 0.885, 0.3419], ["O", 0.7992, 0.943, 0.7727], ["Si", 0.3569, 0.8672, 0.3518], ["O", 0.0605, 0.2029, 0.8383]]}, "structure_after_r2scan": {"lattice_angstrom": [[11.855, -0.414, 0.063], [-0.414, 12.899, 0.14], [0.063, 0.14, 12.886]], "sites_fractional": [["O", 0.0807, 0.7816, 0.7341], ["P", 0.2688, 0.0546, 0.8181], ["N", 0.2574, 0.1122, 0.935], ["O", 0.7525, 0.2689, 0.0081], ["P", 0.6657, 0.1628, 0.2158], ["O", 0.2795, 0.9532, 0.41], ["O", 0.3586, 0.1873, 0.0983], ["O", 0.4289, 0.0266, 0.0044], ["Si", 0.9987, 0.6688, 0.0141], ["O", 0.0198, 0.667, 0.3545], ["O", 0.3809, 0.4771, 0.7293], ["P", 0.4622, 0.204, 0.5991], ["O", 0.4225, 0.6303, 0.6051], ["Si", 0.3245, 0.6638, 0.5202], ["O", 0.4798, 0.918, 0.3319], ["O", 0.5834, 0.5615, 0.7086], ["P", 0.3271, 0.0926, 0.044], ["Si", 0.2041, 0.2252, 0.8744], ["N", 0.9026, 0.9509, 0.054], ["Si", 0.8961, 0.8238, 0.5661], ["N", 0.1697, 0.2952, 0.9943], ["N", 0.0605, 0.2347, 0.2546], ["O", 0.2201, 0.6835, 0.6034], ["O", 0.6451, 0.0438, 0.2409], ["O", 0.2554, 0.3697, 0.1682], ["Si", 0.1296, 0.7663, 0.6195], ["O", 0.2724, 0.8185, 0.0534], ["N", 0.541, 0.2494, 0.5114], ["Si", 0.9548, 0.8628, 0.1325], ["N", 0.7216, 0.0558, 0.0015], ["O", 0.5665, 0.9476, 0.8678], ["Si", 0.8318, 0.8907, 0.3479], ["O", 0.9384, 0.5542, 0.0306], ["N", 0.0065, 0.742, 0.5548], ["O", 0.3794, 0.116, 0.5928], ["O", 0.9788, 0.3888, 0.9447], ["O", 0.5402, 0.1874, 0.7051], ["P", 0.8153, 0.0866, 0.7458], ["Si", 0.9644, 0.0356, 0.4836], ["O", 0.496, 0.3367, 0.8144], ["O", 0.0944, 0.4499, 0.093], ["P", 0.7127, 0.8695, 0.6977], ["Si", 0.4946, 0.0461, 0.8927], ["O", 0.9416, 0.7447, 0.0893], ["P", 0.3889, 0.3596, 0.7512], ["P", 0.1666, 0.9289, 0.4626], ["O", 0.2295, 0.1528, 0.7626], ["N", 0.352, 0.7571, 0.4369], ["O", 0.6559, 0.8017, 0.7901], ["O", 0.6027, 0.0601, 0.4371], ["N", 0.7916, 0.1147, 0.6322], ["P", 0.6119, 0.8395, 0.9016], ["O", 0.3942, 0.3064, 0.6466], ["O", 0.2917, 0.8491, 0.2476], ["Si", 0.2257, 0.8895, 0.1498], ["P", 0.8426, 0.2115, 0.555], ["O", 0.2092, 0.9544, 0.7971], ["O", 0.3055, 0.3909, 0.357], ["N", 0.7178, 0.853, 0.9743], ["P", 0.4656, 0.5829, 0.706], ["P", 0.4604, 0.6523, 0.9156], ["O", 0.8081, 0.7967, 0.6613], ["P", 0.5899, 0.2501, 0.7981], ["P", 0.2207, 0.404, 0.0478], ["N", 0.5125, 0.7639, 0.9403], ["O", 0.1365, 0.664, 0.0412], ["O", 0.2561, 0.5365, 0.2738], ["O", 0.1793, 0.8827, 0.5727], ["O", 0.9351, 0.947, 0.575], ["O", 0.0921, 0.8494, 0.3975], ["O", 0.943, 0.212, 0.044], ["O", 0.4482, 0.4652, 0.2085], ["Si", 0.6626, 0.167, 0.0038], ["P", 0.8419, 0.2669, 0.1002], ["N", 0.5709, 0.1656, 0.898], ["O", 0.7033, 0.2987, 0.7909], ["O", 0.2863, 0.3287, 0.8202], ["O", 0.2592, 0.0087, 0.1141], ["O", 0.9491, 0.154, 0.5105], ["P", 0.9706, 0.4419, 0.0534], ["O", 0.6155, 0.2185, 0.3092], ["P", 0.3326, 0.4403, 0.242], ["P", 0.7823, 0.9559, 0.0122], ["O", 0.4003, 0.0475, 0.8033], ["P", 0.9974, 0.7482, 0.4259], ["N", 0.8726, 0.7994, 0.4362], ["P", 0.0739, 0.8106, 0.8518], ["O", 0.3331, 0.6525, 0.9746], ["O", 0.0904, 0.8798, 0.1559], ["N", 0.883, 0.3823, 0.1269], ["O", 0.1081, 0.455, 0.4148], ["Si", 0.6014, 0.9764, 0.347], ["O", 0.8939, 0.0019, 0.3823], ["O", 0.9995, 0.7046, 0.893], ["Si", 0.6243, 0.1869, 0.4367], ["O", 0.8833, 0.8584, 0.24], ["O", 0.5931, 0.1781, 0.1165], ["O", 0.8749, 0.312, 0.5972], ["N", 0.7932, 0.1966, 0.1935], ["O", 0.2941, 0.5486, 0.4693], ["O", 0.7599, 0.21, 0.4606], ["N", 0.1046, 0.2174, 0.3265], ["P", 0.2382, 0.725, 0.9874], ["O", 0.4198, 0.6551, 0.794], ["O", 0.1032, 0.029, 0.4657], ["P", 0.2249, 0.4845, 0.3886], ["O", 0.5062, 0.5541, 0.9435], ["O", 0.6395, 0.901, 0.615], ["O", 0.2035, 0.7624, 0.8795], ["Si", 0.0309, 0.2731, 0.9613], ["O", 0.6973, 0.8933, 0.3564], ["O", 0.7808, 0.9599, 0.7591], ["Si", 0.3584, 0.8569, 0.3594], ["O", 0.0629, 0.2157, 0.8565]]}, "run_times": ["r²SCAN and HSE06 on the channel's crystal in our DFT code (8 atoms): 26 s on 16 vCPUs (Intel Xeon).", "melt, quench and vibrations of the glass with PET-MAD, 6 runs (114 atoms): 2,068 to 2,422 s each on 4 vCPUs (AMD EPYC).", "r²SCAN relaxation of the glass in our DFT code, 4 runs (114 atoms): 486 to 1,021 s each on 16 vCPUs (AMD EPYC, Intel Xeon).", "levels of the glass in our DFT code, once with HSE06 and twice with dielectric-dependent PBE0, 4 runs (114 atoms): 433 to 533 s each on 16 vCPUs (Intel Xeon).", "r²SCAN relaxation of the glass in our DFT code, with no result, 2 runs: 834 to 1,367 s each on 16 vCPUs (AMD EPYC, Intel Xeon).", "melt and quench of the insulator on the channel with PET-MAD, 10 runs (226 atoms): 649 to 1,453 s each on 16 vCPUs (AMD EPYC, Intel Xeon).", "r²SCAN relaxation of the stack in our DFT code, 10 runs (226 atoms): 111 to 513 s each on 16 vCPUs (AMD EPYC, Intel Xeon)."]}